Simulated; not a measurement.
{"formula": "Pt5ZnP", "space_group": "P4/mmm", "property": "electron–phonon coupling and superconductivity", "method": {"name": "Harmonic phonons and their coupling to the electrons by linear response in r²SCAN, without spin–orbit coupling, and then the isotropic Eliashberg equations, with an assumed μ* of 0.13, the conventional value (arXiv:cond-mat/9604124), which we take at the phonons' root mean square energy", "program": "dft", "known_error": "In our tests on 39 superconductors it gave 0.3 to 5.5 times the measured transition temperature, and typically 1.3 times, on 20 its λ was typically 1.5 times the value inferred from experiment, and a few metals that hardly superconduct, or don't, got transitions of up to 12 K."}, "notes": ["The mesh of phonons stands for a supercell 12 Å wide. The electrons' smearing of 0.4 eV, with which the phonons were calculated, can hide a weak charge-density wave. For the sums over the Fermi surface, the phonons and their coupling were interpolated onto a much denser mesh.", "Spin–orbit coupling is left out, which may matter with Pt.", "A transition temperature of zero means that none was found down to 0.1 K."], "caution": "Some of these results are doubtful; see the notes after them.", "structure": {"cell": {"a": 3.888, "c": 6.944}, "sites": [["Pt", "1a", 0, 0, 0], ["Pt", "4i", 0, 0.5, 0.2908], ["Zn", "1c", 0.5, 0.5, 0], ["P", "1b", 0, 0, 0.5]], "relaxed_in": "r²SCAN", "starting_structure": "a calculated one from the Materials Project"}, "values": {"electron_phonon_coupling_lambda": 0.32, "lambda_by_the_element_that_moves": {"Pt": 0.27, "Zn": 0.03, "P": 0.02}, "three_lowest_branches_share_of_lambda_percent": 34, "most_strongly_coupled_share_of_the_zone_that_gives_half_of_lambda_percent": 40, "superconducting_temperature_K": 0.0, "superconducting_temperature_at_other_mu_star_K": {"0.10": 0, "0.16": 0}, "superconducting_temperature_anisotropic_K": 0.0, "sommerfeld_coefficient_with_phonon_enhancement_mJ_per_K2_per_mol_of_formula_units": 9.0, "states_of_both_spins_at_fermi_level_per_eV_per_atom": 0.41, "plasma_energy_eV": 4.4, "root_mean_square_fermi_speed_1e6_m_per_s": 0.52, "coupling_weighted_logarithmic_mean_phonon_energy_meV": 11, "coupling_weighted_root_mean_square_phonon_energy_meV": 15, "lambda_times_mean_square_phonon_energy_meV2": 76, "phonon_energy_below_which_half_of_lambda_lies_meV": 10, "highest_phonon_energy_meV": 42}, "ground_state": {"method": "r²SCAN", "program": "dft", "energy_above_hull_meV_per_atom": 0, "magnetic_order": "none"}, "notes_on_the_results": {"notes": ["With an eighth of the points on the mesh for the Fermi surface, λ comes out within 1%. The full mesh's density of states is within 3% of the converged one. The phonons' own mesh wasn't refined. At q = (0.5, 0, 0), q = (0.5, 0, 0.5), q = (0.5, 0.5, 0) and q = (0.5, 0.5, 0.5) in the reciprocal axes of the cell that is given, where a distortion would double the primitive cell, the phonons are merely interpolated, so an instability there could be missed."]}, "run_times": {"this_property": ["r²SCAN single point, 2 runs (7 atoms): 5 s (100 k-points) and 11 s (810 k-points) on 4 vCPUs (AMD EPYC).", "r²SCAN relaxation (7 atoms, 384 k-points, 3 steps): 10 s on 4 vCPUs (AMD EPYC).", "r²SCAN DFPT electron–phonon coupling with its ground state, Boltzmann resistivity and Eliashberg equations (7 atoms, 486 k-points, 18-point q-mesh, 9,216-point fine k- and q-mesh): 5.3 min on 60 vCPUs (Intel Xeon).", "Together these used 5.3 vCPU-hours."]}}